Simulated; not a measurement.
{"formula": "CoVSe3", "space_group": "Ama2", "property": "Bader charges", "method": {"name": "r²SCAN+rVV10, with Bader's analysis of the density", "program": "our DFT code", "known_error": "In our tests on over 100 crystals, our DFT code's and VASP's mean charges of an element differed by 0.01 e in the median, and by about 0.3 e at most, in perchlorates, where our DFT code's match a calculation with all the electrons."}, "notes": ["Sites are numbered by element in the order of the structure's list, and are given only where an element's atoms differ by 0.05 e or more.", "A Bader charge is not an oxidation state: in a salt it's usually smaller, and in an alloy it also counts how the atoms share the space.", "Our own script averages the atoms' charges, and gives any maximum of the density on a bond between two like atoms of a non-metal or metalloid to those atoms.", "The remaining notes are on the crystal's structure and ground state.", "r²SCAN's large moments can open a gap in a chalcogenide or pnictide of Fe, Co or Ni that is really a metal, as FeSe is, though a real gap may also be over twice as wide.", "r²SCAN+rVV10 can choose the wrong magnetic order, or give one to a crystal that really has none."], "caution": "The crystal's structure or ground state is in some doubt; see the notes after the results.", "structure": {"cell": {"a": 3.577, "b": 21.245, "c": 5.803}, "sites": [["Co", "4b", 0.25, 0.1323, 0], ["V", "4b", 0.25, 0.3299, 0.1521], ["Se", "4b", 0.25, 0.1255, 0.3941], ["Se", "4b", 0.25, 0.2334, 0.845], ["Se", "4b", 0.25, 0.4268, 0.3669]], "relaxed_in": "r²SCAN+rVV10", "starting_structure": "a calculated one from the Alexandria database"}, "values": {"mean_charges_e": {"Co": 0.59, "V": 1.4, "Se": -0.66}, "charges_of_unlike_sites_e": {"Se1": -0.69, "Se2": -0.75, "Se3": -0.54}, "mean_basin_volumes_Å3": {"Co": 12.6, "V": 9.9, "Se": 27.9}}, "ground_state": {"method": "r²SCAN+rVV10", "program": "our DFT code", "energy_above_hull_meV_per_atom": 148, "magnetic_order": "antiferromagnetic"}, "notes_on_the_results": {"notes": ["The basins leave out 4% of the cell, where the density is under 0.001 electrons per bohr³.", "The remaining notes are on the crystal's structure and ground state.", "In its magnetic order, a distortion strains the crystal by up to 0.6% and shifts atoms by up to 0.04 Å, which is averaged out in the structure that is given."]}, "run_times": {"this_property": ["Our DFT code, r²SCAN+rVV10 single point with Bader charges (20 atoms, 216 k-points, spin-polarised): 3.5 min on 16 vCPUs (AMD EPYC)."]}}